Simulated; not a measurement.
{"material": "amorphous SiO₂/largely crystalline HfO₂ with an oxide layer of 75% Te and 25% Zr", "family": "dipole layers between amorphous silica and largely crystalline hafnia", "design": {"dopant": "Te", "codopant": "Zr", "share": 25}, "added_cations_1e14_per_cm2": {"Te": 5.44, "Zr": 1.81}, "method": "Learned potentials made this structure. NEP89 quenched the two films, and PET-MAD relaxed them, and then, with every mass set to 25 u, melted the middle of the stack at 5000 K, held it at 3200 K for 4.5 ps, cooled it to 1400 K in 9 ps and then to 100 K, and relaxed it. r²SCAN at 500 eV (PAW, Γ point, dipole correction) then relaxed it for up to 12 steps, towards 0.12 eV/Å. Atoms tagged 0 stayed where the potentials put them, and those tagged 2 moved as one body. The undoped stacks' and crystalline oxides' values were calculated beforehand in the DFT code, with the same PAW files. A threshold shift is the vacuum step of a blank, which is the same stack with a layer of HfO₂, less this stack's.", "check_against_measurements": "This method missed its check: for six elements, differences between mean shifts were 0.32 V off, where 0.25 was allowed and predicting no change gives 0.44. That supports a large change's direction, and not its size. The other quantities are unchecked. No measured shift was compared for Te. No measured shift was compared for Zr.", "limits": "There is no silicon channel, gate metal or fixed charge, and the layer was put at the interface by hand. The potentials have no explicit long-range electrostatics. PET-MAD's energies favour large dipoles more than r²SCAN's do, so it probably exaggerates differences between layers. The slab's free faces can set its gap. The melt's height is fixed by an assumed volume for each oxide, which the added thickness mostly repeats.", "note": "This is one small glass. Its step scatters from glass to glass by 0.6 to 1.2 V, depending on the layer, so only the mean of many is a prediction. A state's shares are as the DFT code divides it among the atoms, and another division would give other shares.", "zero_of_the_shifts": "The blank only adds HfO₂ to HfO₂, which should shift nothing, yet its vacuum step lies 0.26 ± 0.05 V from that of the stack with no layer, for an unknown cause. So the zero of these shifts is unsure by about that much, and those from the blank were mostly more negative than the measured ones.", "threshold_shift_of_all_cells_V": {"mean": -0.697, "standard_error": 0.067, "cells": 126, "mean_from_the_stack_with_no_layer": -0.439}, "r2SCAN": {"vacuum_step_hafnia_less_silica_eV": -1.964, "slab_gap_eV": 3.172, "highest_filled_state_shares": {"O": 0.95, "Si": 0.02, "Hf": 0.0, "Te": 0.01, "Zr": 0.02}, "lowest_empty_state_shares": {"O": 0.46, "Si": 0.0, "Hf": 0.04, "Te": 0.5, "Zr": 0.01}, "threshold_shift_V": 0.346, "largest_force_left_eV_per_angstrom": 0.077, "dopants": {"Te": {"effective_coordination_number": 3.17, "oxygen_bond_angstrom": 1.903, "share_of_its_oxygens_on_Si": 0.11, "share_of_its_oxygens_on_Hf": 0.61}, "Zr": {"effective_coordination_number": 5.53, "oxygen_bond_angstrom": 2.096, "share_of_its_oxygens_on_Si": 0.42, "share_of_its_oxygens_on_Hf": 0.33}}, "Si_O_Si_bridges": 44, "oxygens_on_one_Si": 8, "O_O_bonds": 0}, "structure_from_the_learned_potentials": {"cell_angstrom": [10.5, 10.5, 30.0], "elements": "O O O O O O Si Si O Si Si O Si Si O O O Si O O O O O Si O Si O O O O O O Si O O Si Si Si O Si O O O O Si O O O Si O O Si Si Si O Si O O O Si O Si O O O Si O O O Si O O O Hf O Hf O O Hf O O O O O Hf Hf O O O O O O Hf O Hf O O O O Hf O O O O O O Hf Hf Hf Hf O O Hf O O O Hf Hf O O O Hf O O O Hf Hf Hf O Hf O O O Hf Hf O O Hf O O O O O Hf O Te O O O O Te Zr O O Te Te O O O O O Te O Te Zr O O O", "tags": "010010110101110000001111100001100101110110010101000011100010001111111111211221122212122212112112111122211112121122222122212122222121121112112111111111111111111111111111", "positions_angstrom": [[6.141, 8.973, 7.467], [0.648, 2.171, 12.004], [9.391, 1.949, 9.227], [10.166, 5.298, 6.421], [0.954, 7.815, 10.093], [6.963, 2.756, 8.579], [8.346, 3.2, 9.343], [1.489, 7.092, 13.629], [1.742, 6.793, 5.649], [4.643, 8.781, 10.61], [8.683, 5.002, 7.027], [9.227, 0.408, 11.295], [8.659, 3.776, 12.403], [4.364, 7.632, 14.606], [5.403, 3.307, 6.621], [3.148, 7.397, 7.825], [1.824, 9.548, 8.15], [3.17, 6.574, 6.421], [3.683, 3.306, 8.599], [4.172, 9.455, 9.216], [6.146, 9.072, 11.137], [6.475, 10.21, 17.289], [9.4, 6.585, 11.045], [3.371, 3.354, 10.189], [4.447, 7.153, 10.45], [0.199, 6.823, 6.171], [8.494, 9.266, 6.743], [4.538, 7.1, 5.692], [6.724, 8.22, 5.171], [3.406, 1.821, 10.812], [10.127, 0.415, 13.709], [7.877, 6.436, 6.805], [0.592, 8.653, 8.737], [1.867, 3.927, 10.508], [10.077, 9.801, 9.22], [9.056, 0.418, 9.686], [0.357, 7.183, 11.465], [6.612, 8.836, 12.697], [7.638, 0.006, 8.981], [7.929, 6.38, 11.738], [7.201, 10.104, 13.445], [3.407, 5.007, 6.672], [8.854, 4.558, 8.6], [10.193, 4.367, 12.3], [5.357, 8.448, 6.11], [7.878, 5.145, 12.794], [4.016, 9.436, 6.452], [1.406, 10.436, 11.607], [8.147, 7.855, 5.961], [7.968, 3.675, 6.341], [6.979, 1.038, 6.634], [7.304, 10.127, 7.454], [2.915, 0.529, 11.738], [5.252, 5.76, 10.111], [8.51, 5.466, 19.26], [4.506, 4.257, 7.588], [0.11, 7.644, 7.573], [5.345, 5.358, 8.501], [8.965, 2.158, 16.175], [3.329, 9.028, 7.9], [9.567, 7.525, 5.193], [6.842, 2.643, 6.969], [8.113, 3.41, 10.91], [7.763, 7.71, 12.605], [3.764, 9.671, 11.646], [0.067, 0.676, 12.205], [2.341, 3.906, 13.036], [2.883, 7.858, 13.92], [6.768, 6.045, 10.634], [1.109, 3.702, 11.937], [0.338, 8.063, 12.885], [10.199, 7.671, 17.187], [10.285, 3.619, 24.827], [3.289, 9.36, 19.535], [1.412, 8.598, 19.929], [10.283, 10.309, 23.301], [5.034, 9.191, 23.014], [6.684, 5.335, 21.129], [5.064, 6.735, 20.612], [5.033, 6.469, 22.815], [5.034, 3.939, 23.005], [6.782, 3.62, 24.824], [4.923, 8.161, 18.938], [8.533, 9.194, 23.008], [5.092, 1.58, 20.748], [6.784, 5.058, 23.295], [10.286, 6.425, 24.766], [10.281, 1.176, 24.778], [2.575, 7.745, 17.64], [1.533, 9.189, 23.01], [10.292, 5.482, 21.215], [3.215, 5.368, 20.883], [1.533, 7.717, 24.398], [3.235, 0.091, 21.198], [3.418, 4.016, 19.1], [8.534, 3.944, 23.012], [5.159, 5.56, 18.923], [4.413, 6.124, 15.252], [9.575, 8.171, 20.408], [6.632, 9.499, 19.253], [5.041, 1.218, 22.817], [8.534, 6.472, 22.812], [3.281, 8.865, 24.829], [6.715, 0.111, 21.143], [4.478, 4.448, 10.779], [0.993, 5.868, 19.084], [6.906, 4.093, 19.341], [1.534, 2.47, 24.403], [8.373, 6.686, 20.768], [5.033, 7.718, 24.401], [10.237, 4.521, 17.285], [4.716, 8.4, 15.993], [10.286, 5.056, 23.295], [3.284, 6.423, 24.77], [1.538, 6.466, 22.812], [10.282, 8.866, 24.825], [3.284, 10.303, 23.3], [1.23, 6.294, 17.048], [6.783, 6.426, 24.769], [6.784, 8.867, 24.827], [8.535, 1.224, 22.817], [1.624, 1.66, 20.693], [1.536, 3.937, 23.008], [1.497, 6.187, 12.189], [3.285, 3.617, 24.825], [3.285, 5.055, 23.295], [8.533, 7.722, 24.397], [5.035, 2.472, 24.399], [3.286, 1.175, 24.77], [8.537, 1.548, 20.709], [1.53, 1.217, 22.82], [4.909, 0.218, 19.262], [3.419, 7.87, 20.962], [6.784, 10.31, 23.302], [10.22, 4.192, 19.508], [10.444, 0.134, 20.951], [6.859, 2.669, 20.943], [8.534, 2.471, 24.404], [3.358, 2.666, 20.875], [3.702, 0.426, 16.308], [6.788, 1.177, 24.777], [6.752, 7.903, 20.682], [1.992, 0.48, 18.948], [1.618, 6.736, 20.745], [5.389, 8.08, 13.449], [2.116, 1.337, 16.939], [1.062, 6.361, 15.009], [8.885, 9.856, 15.995], [8.408, 2.611, 13.447], [7.735, 8.124, 18.123], [8.52, 8.091, 16.404], [4.344, 6.818, 17.24], [8.448, 0.049, 19.323], [5.185, 3.011, 19.182], [10.268, 9.531, 19.316], [5.534, 1.247, 16.844], [3.171, 1.101, 13.276], [2.969, 5.217, 17.443], [7.196, 4.158, 17.241], [1.956, 2.508, 15.271], [8.608, 2.91, 19.156], [8.736, 4.001, 16.144], [6.243, 1.468, 15.144], [3.389, 2.785, 14.111], [8.335, 0.849, 14.536], [1.49, 3.219, 19.28], [3.29, 2.609, 17.587], [10.29, 2.66, 21.007]]}, "structure_after_r2SCAN": {"cell_angstrom": [10.5, 10.5, 30.0], "elements": "O O O O O O Si Si O Si Si O Si Si O O O Si O O O O O Si O Si O O O O O O Si O O Si Si Si O Si O O O O Si O O O Si O O Si Si Si O Si O O O Si O Si O O O Si O O O Si O O O Hf O Hf O O Hf O O O O O Hf Hf O O O O O O Hf O Hf O O O O Hf O O O O O O Hf Hf Hf Hf O O Hf O O O Hf Hf O O O Hf O O O Hf Hf Hf O Hf O O O Hf Hf O O Hf O O O O O Hf O Te O O O O Te Zr O O Te Te O O O O O Te O Te Zr O O O", "tags": "010010110101110000001111100001100101110110010101000011100010001111111111211221122212122212112112111122211112121122222122212122222121121112112111111111111111111111111111", "positions_angstrom": [[6.141, 8.973, 7.467], [0.601, 2.193, 12.093], [9.391, 1.949, 9.227], [10.166, 5.298, 6.421], [0.933, 7.789, 10.065], [6.963, 2.756, 8.579], [8.341, 3.198, 9.332], [1.337, 7.087, 13.533], [1.742, 6.793, 5.649], [4.567, 8.778, 10.622], [8.683, 5.002, 7.027], [9.191, 0.424, 11.303], [8.552, 3.807, 12.372], [4.18, 7.609, 14.54], [5.403, 3.307, 6.621], [3.148, 7.397, 7.825], [1.824, 9.548, 8.15], [3.17, 6.574, 6.421], [3.683, 3.306, 8.599], [4.172, 9.455, 9.216], [6.062, 9.06, 11.168], [5.998, 10.188, 17.267], [9.29, 6.596, 10.964], [3.298, 3.353, 10.172], [4.357, 7.154, 10.452], [0.199, 6.823, 6.171], [8.494, 9.266, 6.743], [4.538, 7.1, 5.692], [6.724, 8.22, 5.171], [3.311, 1.815, 10.782], [9.934, 0.481, 13.766], [7.877, 6.436, 6.805], [0.592, 8.653, 8.737], [1.776, 3.897, 10.475], [10.077, 9.801, 9.22], [9.055, 0.418, 9.689], [0.249, 7.171, 11.39], [6.512, 8.798, 12.718], [7.638, 0.006, 8.981], [7.846, 6.411, 11.712], [7.038, 10.081, 13.496], [3.407, 5.007, 6.672], [8.854, 4.558, 8.6], [10.092, 4.356, 12.279], [5.357, 8.448, 6.11], [7.796, 5.183, 12.775], [4.016, 9.436, 6.452], [1.339, 10.457, 11.74], [8.147, 7.855, 5.961], [7.968, 3.675, 6.341], [6.979, 1.038, 6.634], [7.304, 10.127, 7.454], [2.855, 0.556, 11.761], [5.171, 5.766, 10.105], [7.928, 5.676, 19.165], [4.506, 4.257, 7.588], [0.11, 7.644, 7.573], [5.345, 5.358, 8.501], [8.447, 2.3, 16.173], [3.329, 9.028, 7.9], [9.567, 7.525, 5.193], [6.842, 2.643, 6.969], [8.041, 3.42, 10.885], [7.717, 7.735, 12.602], [3.683, 9.684, 11.639], [-0.016, 0.709, 12.278], [2.298, 3.966, 12.986], [2.757, 7.813, 13.758], [6.672, 6.073, 10.642], [1.032, 3.733, 11.921], [0.224, 8.077, 12.778], [9.501, 7.616, 16.811], [9.687, 3.859, 24.748], [2.732, 9.59, 19.478], [0.861, 8.799, 19.756], [9.685, 10.549, 23.223], [4.436, 9.431, 22.936], [6.11, 5.555, 21.048], [4.461, 6.927, 20.543], [4.435, 6.709, 22.737], [4.436, 4.179, 22.927], [6.184, 3.86, 24.746], [4.359, 8.348, 18.885], [7.935, 9.434, 22.93], [4.517, 1.81, 20.665], [6.185, 5.298, 23.217], [9.688, 6.665, 24.688], [9.683, 1.416, 24.7], [2.008, 7.931, 17.405], [0.935, 9.429, 22.931], [9.698, 5.696, 21.126], [2.627, 5.602, 20.774], [0.935, 7.957, 24.32], [2.658, 0.32, 21.116], [2.849, 4.192, 18.981], [7.936, 4.184, 22.934], [4.61, 5.753, 18.846], [4.154, 6.146, 15.28], [9.118, 8.375, 20.544], [6.084, 9.677, 19.309], [4.443, 1.458, 22.739], [7.936, 6.711, 22.734], [2.682, 9.105, 24.75], [6.113, 0.333, 21.102], [4.384, 4.465, 10.773], [0.394, 6.116, 18.983], [6.326, 4.301, 19.238], [0.936, 2.71, 24.325], [7.804, 6.898, 20.668], [4.435, 7.958, 24.323], [9.686, 4.63, 17.211], [4.37, 8.479, 15.899], [9.688, 5.296, 23.217], [2.686, 6.662, 24.692], [0.94, 6.706, 22.734], [9.684, 9.106, 24.747], [2.685, 10.543, 23.222], [0.679, 6.48, 16.915], [6.185, 6.666, 24.691], [6.186, 9.107, 24.749], [7.937, 1.464, 22.739], [1.052, 1.886, 20.596], [0.937, 4.177, 22.93], [1.342, 6.143, 12.124], [2.687, 3.856, 24.747], [2.686, 5.295, 23.217], [7.935, 7.961, 24.319], [4.437, 2.712, 24.321], [2.688, 1.414, 24.692], [7.976, 1.815, 20.651], [0.932, 1.457, 22.742], [4.385, 0.418, 19.19], [2.831, 8.098, 20.894], [6.186, 10.549, 23.224], [9.653, 4.412, 19.404], [9.903, 0.359, 20.858], [6.278, 2.897, 20.867], [7.936, 2.711, 24.326], [2.787, 2.887, 20.79], [3.267, 0.468, 16.361], [6.19, 1.417, 24.699], [6.167, 8.109, 20.675], [1.439, 0.696, 18.862], [1.012, 6.967, 20.655], [5.327, 7.973, 13.468], [1.658, 1.426, 16.813], [0.855, 6.392, 14.903], [8.517, 10.057, 16.104], [8.208, 2.664, 13.422], [7.472, 8.386, 18.339], [7.83, 8.385, 16.458], [3.796, 6.991, 17.169], [7.876, 0.282, 19.332], [4.621, 3.193, 19.077], [9.644, 9.694, 19.3], [5.131, 1.257, 16.771], [3.224, 1.178, 13.255], [2.408, 5.4, 17.384], [6.661, 4.306, 17.15], [1.654, 2.431, 15.058], [8.039, 3.128, 19.09], [8.201, 4.132, 16.075], [5.862, 1.416, 15.094], [3.223, 2.836, 14.136], [8.105, 0.931, 14.512], [0.926, 3.434, 19.195], [2.724, 2.77, 17.468], [9.726, 2.893, 20.934]]}, "run_times": ["melt and quench of 2 cells with the learned potential PET-MAD, 64 runs (168 atoms): 2,189 to 7,628 s each on 4 vCPUs (AMD EPYC, Intel Xeon).", "r²SCAN relaxation, 128 runs (168 atoms): 124 to 956 s each on 16 vCPUs (AMD EPYC, Intel Xeon).", "HSE06 single point, 3 runs (168 atoms): 392 to 545 s each on 16 vCPUs (AMD EPYC)."]}